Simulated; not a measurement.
{"formula": "CaSO4·2H2O", "space_group": "C2/c", "property": "electronic permittivity and Born charges", "method": {"name": "HSE06 perturbation theory, with the ions held, on the structure from r²SCAN+rVV10", "program": "dft", "known_error": "In our tests of HSE06 on 19 crystals without moments, the electronic permittivity was typically 2% from the measured one, and at worst 35% too low, but no tested crystal was molecular or hydrogen-bonded."}, "notes": ["The indices and the reflectance, at normal incidence, hold well below the gap and above the vibrations, and the polarisability is by Clausius and Mossotti's relation. A single permittivity is a mean over directions, and the single index and the reflectance follow from the mean electronic permittivity. The principal indices are listed lowest first, and the birefringence is their spread.", "Tensors have x along a and y in the plane of a and b, and a Born tensor is that of the atom at its site's listed position, with a row for each direction of the field. An element's sites are numbered in the structure's order.", "The structure's stability wasn't tested in HSE06.", "The remaining notes are on the crystal's structure and ground state.", "The gap in r²SCAN+rVV10 is typically 20 to 30% too narrow, by our tests."], "caution": "The crystal's structure or ground state is in some doubt; see the notes after the results.", "values": {"electronic_permittivity": 2.35, "refractive_index": 1.53, "principal_refractive_indices": [1.524, 1.533, 1.538], "birefringence": 0.015, "reflectance_below_the_gap": 0.044, "electronic_polarisability_Å3_per_formula_unit": 8.84, "electronic_permittivity_tensor": [[2.34, 0, -0.02], [0, 2.35, 0], [-0.02, 0, 2.35]], "born_charges_e": [{"site": "Ca", "mean": 2.45, "tensor": [[2.72, 0, -0.1], [0, 2.22, 0], [0.03, 0, 2.42]]}, {"site": "H1", "mean": 0.58, "tensor": [[0.39, -0.03, -0.07], [-0.07, 0.41, 0.28], [-0.16, 0.27, 0.93]]}, {"site": "H2", "mean": 0.58, "tensor": [[0.43, -0.18, 0], [-0.12, 1.02, 0.05], [0.02, -0.05, 0.28]]}, {"site": "S", "mean": 3.52, "tensor": [[3.78, 0, 0.01], [0, 3.36, 0], [0.03, 0, 3.42]]}, {"site": "O1", "mean": -1.53, "tensor": [[-1.66, 0.4, 0.4], [0.43, -1.43, -0.57], [0.4, -0.58, -1.49]]}, {"site": "O2", "mean": -1.53, "tensor": [[-1.5, -0.38, -0.27], [-0.36, -1.57, -0.5], [-0.28, -0.5, -1.52]]}, {"site": "O3", "mean": -1.08, "tensor": [[-0.9, 0.13, -0.02], [0.12, -1.23, -0.03], [-0.01, 0.03, -1.12]]}]}, "measured": ["Measured: refractive index 1.521 (at 589 nm).", "Measured: refractive index 1.5226 (at 589 nm).", "Measured: refractive index 1.525 (visible light).", "Measured: size of the birefringence 0.01 (gypsum, single crystal, average value for the natural mineral).", "Measured: size of the birefringence 0.009 (gypsum, approximate value).", "Measured: size of the birefringence 0.01 (gypsum, at 589 nm)."], "structure": {"cell": {"a": 6.224, "b": 15.019, "c": 5.647, "beta": 115.06}, "sites": [["Ca", "4e", 0, 0.1681, 0.25], ["H", "8f", 0.2366, 0.4133, 0.244], ["H", "8f", 0.2492, 0.0024, 0.5886], ["S", "4e", 0, 0.6731, 0.25], ["O", "8f", 0.0866, 0.2712, 0.5929], ["O", "8f", 0.2036, 0.3827, 0.9205], ["O", "8f", 0.2195, 0.0662, 0.5775]], "relaxed_in": "r²SCAN+rVV10", "starting_structure": "a measured one from the Crystallography Open Database"}, "ground_state": {"method": "r²SCAN+rVV10", "program": "dft", "energy_above_hull_meV_per_atom": 2, "magnetic_order": "none"}, "notes_on_the_results": {"notes": ["Light that passes straight through the layers has indices of 1.524 and 1.538, which differ by 0.015.", "The remaining notes are on the crystal's structure and ground state.", "Learned potentials relaxed some other structures of this formula and put them higher, and DFT didn't calculate them, so one may still be lower."]}, "run_times": {"this_property": ["HSE06 single point (24 atoms, 12 k-points): 12 s on 16 vCPUs (AMD EPYC).", "HSE06 DFPT permittivity and Born charges with their ground state (24 atoms, 12 k-points, further k-points of its own for the field's response): 33 s on 16 vCPUs (AMD EPYC).", "Together these used 12 vCPU-minutes."]}}